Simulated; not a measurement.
{"material": "ZrRu on AlGaN₂(0001)", "family": "contacts to nitride semiconductors", "design": {"semiconductor": "AlGaN2", "face": "(0001)", "contact": "ZrRu"}, "name": "ZrRu on AlGaN₂(0001)", "semiconductor": "AlGaN2", "semiconductor_face": "(0001)", "contact": "ZrRu", "contact_structure": "relaxed from COD 1539013", "contact_space_group": "Pm-3m", "spin": "none, so any magnetic order is left out", "terminating_element": null, "segregated_element": null, "method": "Periodic cells of alternating semiconductor and contact, each with two interfaces and its own orientation of the contact, which takes the strain. The learned potential PET-MAD chose each cell's endings and arrangement. Our DFT code then relaxed all but the semiconductor's middle in r²SCAN (PAW, 480 eV). A barrier joins r²SCAN's Fermi level to the bulk's HSE06 band edges through the electrostatic potential in that middle, with spin–orbit coupling in the valence edge. It is the named face's, and the interface energy is the mean of that face's and the opposite one's. The interface energy is against the bulk semiconductor and the strained contact, whose strain energy is the learned potential's, at the chemical potentials given, which are in the middle of any range that is left free, and against the pure element for any added atoms. That with no reservoir has each cell at the potentials that favour it least, of those that the two crystals allow with the difference between the two mixed elements held as given. A relaxation has settled once its forces are under 0.12 eV/Å and the next step promises under 0.03 eV, or once they are under 0.35 eV/Å and two steps have gained under 0.03 eV.", "check_against_measurements": {"summary": "This method failed its comparison with measurements on such contacts. Against published electron barriers of 13 contacts on GaN and AlN, it was 1.16 eV off (root mean square), though studies of n-type and p-type layers differ by more than that among themselves. Within one study, the difference between two contacts was 1.00 eV off, which is worse than the 0.42 eV of predicting none. AlGaN₂, BN, most compounds and interface energies are unchecked. That comparison came before the search was made to favour stoichiometric faces, and a rerun of most of its cases was still worse than predicting none. The calculated gaps of GaN and AlN are 3.15 and 5.61 eV, against a measured 3.43 (Liu et al., MRS Proceedings) and 6.02 (Physical Review B 82, 075208, 2010). So these values are this method's, and aren't known to be a real contact's.", "properties": {}}, "notes": ["across this face the ordered alloy is a stack of pure planes, and each face is tried with only three of its four endings, so which parent compound's layer the contact meets, and a surplus of up to a plane, needn't be a preference", "on this polar face the barrier is rough, as the potential's slope in the semiconductor's middle is followed in a straight line to the face", "every interface is clean and at 0 K; the search lets the outer 3 to 4 Å of each crystal mix, which for a reactive metal can take up most or all of the contact, as that may be only 11 Å thick", "the search is short and can miss the lowest arrangement, and the barriers have no image lowering or band bending", "the k-mesh is shifted to leave out the zone's centre, so states at a band's very edge aren't sampled; a negative barrier means that the Fermi level lies in the band, and its size is rough", "VASP supplied the band edges' small steps from the k-mesh to the true extrema, and the spin–orbit shift", "the two mixed elements' chemical potentials differ as the energies of formation of AlN and GaN do, or as nearly as the contact allows", "in choosing the cells, any more or less N than a stoichiometric face has was priced at whichever end of the semiconductor's range of chemical potentials favours it least", "AlGaN₂ is an ordered crystal, which stands for the alloy with equal parts", "the search could add or remove outer atoms, so the element that meets the contact needn't be the one that usually ends this face"], "caution": "Some of these results are doubtful; see the notes after them.", "electron_barrier_eV": 1.05, "hole_barrier_eV": 3.14, "hse06_band_gap_eV": 4.18, "interface_energy_J_per_m2": 1.72, "interface_energy_with_no_reservoir_J_per_m2": 2.4, "values_are": "means over the cells", "cells_without_a_result": 0, "barrier_standard_error_eV": 0.3, "barrier_standard_error_is": "from these cells' scatter", "chemical_potentials_against_the_elements_eV": {"Al": -2.6, "Ga": -0.65, "N": -0.65, "Zr": -0.73, "Ru": -0.73}, "cells": [{"contact_face": "(111)", "contact_strains_percent": [4.2, 4.2], "area_angstrom2": 60.0, "formula": "Al28Ga28N61Ru20Zr25", "electron_barrier_eV": 0.72, "hole_barrier_eV": 3.47, "interface_energy_J_per_m2": 1.66, "rough_electron_barrier_at_the_opposite_face_eV": 1.57, "k_mesh": [4, 4, 1], "largest_force_eV_per_angstrom": 0.081, "relaxation_settled": true, "thickest_mixed_layer_angstrom": 1.1, "contact_atoms": 45, "contact_atoms_over_3.6_angstrom_from_the_semiconductors": 29, "structure_from_the_learned_potential": {"lattice_angstrom": [[-1.573, 8.172, 0.0], [-6.291, -5.448, 0.0], [2.388, 5.286, 35.662]], "species": ["Ru", "Ru", "Ru", "Zr", "Zr", "Zr", "Ru", "Ru", "Ru", "N", "Zr", "Zr", "Zr", "Zr", "N", "N", "N", "N", "N", "N", "N", "Ga", "Ga", "Ga", "Ga", "Ga", "Ga", "Ga", "N", "N", "N", "N", "N", "N", "N", "Al", "Al", "Al", "Al", "Al", "Al", "Al", "N", "N", "N", "N", "N", "N", "N", "Ga", "Ga", "Ga", "Ga", "Ga", "Ga", "Ga", "N", "N", "N", "N", "N", "N", "N", "Al", "Al", "Al", "Al", "Al", "Al", "Al", "N", "N", "N", "N", "N", "N", "N", "Ga", "Ga", "Ga", "Ga", "Ga", "Ga", "Ga", "N", "N", "N", "N", "N", "N", "N", "Al", "Al", "Al", "Al", "Al", "Al", "Al", "N", "N", "N", "N", "N", "N", "N", "Ga", "Ga", "Ga", "Ga", "Ga", "Ga", "Ga", "Al", "Al", "N", "Al", "N", "N", "N", "N", "N", "Al", "Al", "N", "Al", "Al", "N", "N", "Zr", "Zr", "N", "N", "Zr", "Ru", "Ru", "Zr", "Zr", "Zr", "Ru", "Ru", "Ru", "Zr", "Zr", "Zr", "Ru", "Ru", "Ru", "Zr", "Zr", "Zr", "Ru", "Ru", "Ru", "Zr", "Zr", "Zr", "Ru", "Ru", "Ru", "Zr", "Zr", "Zr"], "cartesian_positions_angstrom": [[-3.189, -0.342, -15.662], [-1.601, 4.136, -15.633], [-6.303, 3.324, -15.588], [-2.073, 6.941, -14.756], [-3.815, 2.333, -14.706], [-5.258, -2.199, -14.67], [-1.138, 1.346, -13.972], [-4.134, 5.345, -13.941], [-5.872, 0.484, -13.925], [-3.762, 3.573, -12.975], [-3.163, -0.321, -12.897], [-1.717, 3.377, -12.658], [-5.731, 3.694, -12.317], [-1.525, 6.412, -11.803], [-3.178, -0.016, -10.659], [-4.675, -2.841, -10.678], [-1.577, 2.744, -10.554], [-7.802, 2.661, -10.561], [-4.786, 2.797, -10.493], [-6.374, 0.025, -10.501], [-3.032, 5.516, -10.479], [-4.763, -0.97, -10.025], [-3.195, 1.823, -9.984], [-6.284, -3.647, -9.945], [-4.635, 4.615, -9.814], [-1.656, -0.833, -9.792], [-6.207, 1.831, -9.694], [-1.57, 4.482, -9.697], [-4.728, -0.923, -7.999], [-3.157, 1.812, -7.975], [-6.29, -3.643, -7.963], [-4.696, 4.563, -7.886], [-1.582, -0.882, -7.884], [-6.283, 1.811, -7.813], [-1.572, 4.524, -7.812], [-4.726, -2.719, -7.347], [-3.182, 0.01, -7.345], [-1.58, 2.682, -7.32], [-4.689, 2.737, -7.302], [-6.293, -5.43, -7.295], [-6.267, -0.024, -7.289], [-3.143, 5.467, -7.273], [-4.724, -2.722, -5.456], [-6.282, -0.008, -5.42], [-3.159, 0.001, -5.457], [-4.71, 2.731, -5.429], [-0.003, 0.007, -5.425], [-1.577, 2.709, -5.44], [-3.146, 5.458, -5.411], [-6.289, -3.626, -4.753], [-1.572, 4.532, -4.756], [-4.715, -0.914, -4.751], [-6.288, 1.817, -4.757], [-1.58, -0.895, -4.753], [-3.148, 1.811, -4.752], [-4.724, 4.547, -4.755], [-6.291, -3.632, -2.798], [-1.573, 4.54, -2.798], [-4.718, -0.908, -2.798], [-6.291, 1.816, -2.798], [-1.573, -0.908, -2.798], [-3.145, 1.816, -2.798], [-4.718, 4.54, -2.798], [-4.718, -2.724, -2.226], [-6.291, 0.0, -2.226], [-3.145, 0.0, -2.226], [-4.718, 2.724, -2.226], [0.0, 0.0, -2.226], [-1.573, 2.724, -2.226], [-3.145, 5.448, -2.226], [-4.718, -2.724, -0.334], [-6.291, 0.0, -0.334], [-3.145, 0.0, -0.334], [-4.718, 2.724, -0.334], [0.0, 0.0, -0.334], [-1.573, 2.724, -0.334], [-3.145, 5.448, -0.334], [-6.291, -3.632, 0.334], [-1.573, 4.54, 0.334], [-4.718, -0.908, 0.334], [-6.291, 1.816, 0.334], [-1.573, -0.908, 0.334], [-3.145, 1.816, 0.334], [-4.718, 4.54, 0.334], [-6.291, -3.632, 2.3], [-1.573, 4.54, 2.3], [-4.718, -0.908, 2.3], [-6.291, 1.816, 2.3], [-1.573, -0.908, 2.3], [-3.145, 1.816, 2.3], [-4.718, 4.54, 2.3], [-4.718, -2.724, 2.872], [-6.291, 0.0, 2.872], [-3.145, 0.0, 2.872], [-4.718, 2.724, 2.872], [0.0, 0.0, 2.872], [-1.573, 2.724, 2.872], [-3.145, 5.448, 2.872], [-4.674, -2.694, 4.772], [-6.27, -0.038, 4.792], [-3.187, 0.02, 4.817], [-4.689, 2.724, 4.777], [-0.026, -0.026, 4.943], [-1.602, 2.76, 4.756], [-3.152, 5.429, 4.757], [-6.289, -3.521, 5.276], [-1.586, 4.57, 5.439], [-4.717, -0.918, 5.516], [-6.202, 1.761, 5.34], [-1.71, -0.99, 5.406], [-3.12, 1.835, 5.465], [-4.702, 4.53, 5.43], [-1.62, 8.168, 7.07], [-1.416, 2.778, 7.947], [-6.289, -3.632, 7.223], [-3.125, 5.374, 8.207], [-4.68, 4.543, 7.371], [-1.588, -0.927, 7.48], [-1.543, 4.586, 7.381], [-3.107, 1.871, 7.476], [-6.302, 1.846, 7.38], [-4.734, 2.766, 7.944], [-4.728, -2.916, 7.946], [-4.704, -0.952, 7.611], [-3.09, 0.073, 8.113], [-6.33, 0.049, 8.02], [-4.983, -3.344, 9.776], [-4.987, 2.82, 9.824], [-2.894, 2.652, 10.262], [-7.099, 2.502, 9.978], [-3.288, 0.354, 9.977], [-6.375, 0.261, 9.883], [-4.753, -1.269, 10.209], [-4.971, 1.227, 11.159], [-6.668, -3.215, 11.06], [-5.375, 4.192, 11.658], [-7.324, -0.462, 11.701], [-2.23, 0.174, 11.864], [-7.489, 2.254, 12.679], [-2.911, 2.99, 12.812], [-4.555, -1.384, 12.814], [-3.431, 5.788, 13.717], [-5.013, 1.298, 13.735], [-6.539, -3.226, 13.678], [-7.149, -0.509, 14.556], [-2.332, 0.334, 14.593], [-5.492, 4.044, 14.558], [-4.467, -1.433, 15.506], [-7.62, 2.21, 15.486], [-2.883, 3.098, 15.51], [-3.423, 5.818, 16.395], [-4.989, 1.292, 16.418], [-6.559, -3.239, 16.4], [-7.101, -0.516, 17.324], [-2.35, 0.37, 17.342], [-5.511, 4.022, 17.325], [-4.453, -1.43, 18.224], [-7.629, 2.199, 18.203], [-2.883, 3.108, 18.255], [-3.419, 5.792, 19.194], [-5.007, 1.318, 19.127], [-6.546, -3.236, 19.158]]}, "structure_relaxed_in_r2scan": {"lattice_angstrom": [[-1.573, 8.172, 0.0], [-6.291, -5.448, 0.0], [2.469, 5.371, 35.715]], "species": ["Ru", "Ru", "Ru", "Zr", "Zr", "Zr", "Ru", "Ru", "Ru", "N", "Zr", "Zr", "Zr", "Zr", "N", "N", "N", "N", "N", "N", "N", "Ga", "Ga", "Ga", "Ga", "Ga", "Ga", "Ga", "N", "N", "N", "N", "N", "N", "N", "Al", "Al", "Al", "Al", "Al", "Al", "Al", "N", "N", "N", "N", "N", "N", "N", "Ga", "Ga", "Ga", "Ga", "Ga", "Ga", "Ga", "N", "N", "N", "N", "N", "N", "N", "Al", "Al", "Al", "Al", "Al", "Al", "Al", "N", "N", "N", "N", "N", "N", "N", "Ga", "Ga", "Ga", "Ga", "Ga", "Ga", "Ga", "N", "N", "N", "N", "N", "N", "N", "Al", "Al", "Al", "Al", "Al", "Al", "Al", "N", "N", "N", "N", "N", "N", "N", "Ga", "Ga", "Ga", "Ga", "Ga", "Ga", "Ga", "Al", "Al", "N", "Al", "N", "N", "N", "N", "N", "Al", "Al", "N", "Al", "Al", "N", "N", "Zr", "Zr", "N", "N", "Zr", "Ru", "Ru", "Zr", "Zr", "Zr", "Ru", "Ru", "Ru", "Zr", "Zr", "Zr", "Ru", "Ru", "Ru", "Zr", "Zr", "Zr", "Ru", "Ru", "Ru", "Zr", "Zr", "Zr", "Ru", "Ru", "Ru", "Zr", "Zr", "Zr"], "cartesian_positions_angstrom": [[-3.136, -0.426, -15.656], [-1.534, 4.079, -15.637], [-6.256, 3.252, -15.61], [-2.021, 6.881, -14.746], [-3.788, 2.299, -14.678], [-5.243, -2.276, -14.648], [-1.083, 1.308, -13.938], [-4.116, 5.323, -13.918], [-5.876, 0.506, -13.906], [-3.778, 3.503, -12.95], [-3.112, -0.373, -12.901], [-1.725, 3.39, -12.654], [-5.749, 3.642, -12.346], [-1.517, 6.407, -11.824], [-3.167, -0.021, -10.656], [-4.671, -2.834, -10.619], [-1.575, 2.754, -10.547], [-7.802, 2.659, -10.525], [-4.789, 2.792, -10.47], [-6.361, 0.029, -10.474], [-3.036, 5.513, -10.456], [-4.755, -0.974, -10.042], [-3.194, 1.821, -10.011], [-6.282, -3.644, -9.959], [-4.64, 4.611, -9.824], [-1.645, -0.836, -9.797], [-6.212, 1.827, -9.692], [-1.566, 4.488, -9.705], [-4.726, -0.919, -7.973], [-3.155, 1.811, -7.956], [-6.292, -3.642, -7.936], [-4.696, 4.56, -7.864], [-1.579, -0.884, -7.865], [-6.286, 1.812, -7.788], [-1.571, 4.526, -7.798], [-4.725, -2.719, -7.359], [-3.181, 0.01, -7.35], [-1.58, 2.683, -7.329], [-4.689, 2.737, -7.314], [-6.293, -5.428, -7.301], [-6.266, -0.024, -7.298], [-3.144, 5.465, -7.285], [-4.722, -2.724, -5.444], [-6.282, -0.009, -5.407], [-3.156, 0.001, -5.441], [-4.708, 2.729, -5.417], [-0.001, 0.005, -5.41], [-1.576, 2.71, -5.426], [-3.143, 5.458, -5.401], [-6.288, -3.627, -4.762], [-1.571, 4.532, -4.766], [-4.714, -0.916, -4.761], [-6.286, 1.816, -4.768], [-1.579, -0.896, -4.762], [-3.146, 1.811, -4.761], [-4.722, 4.546, -4.766], [-6.291, -3.632, -2.798], [-1.573, 4.54, -2.798], [-4.718, -0.908, -2.798], [-6.291, 1.816, -2.798], [-1.573, -0.908, -2.798], [-3.145, 1.816, -2.798], [-4.718, 4.54, -2.798], [-4.718, -2.724, -2.226], [-6.291, 0.0, -2.226], [-3.145, 0.0, -2.226], [-4.718, 2.724, -2.226], [0.0, 0.0, -2.226], [-1.573, 2.724, -2.226], [-3.145, 5.448, -2.226], [-4.718, -2.724, -0.334], [-6.291, 0.0, -0.334], [-3.145, 0.0, -0.334], [-4.718, 2.724, -0.334], [0.0, 0.0, -0.334], [-1.573, 2.724, -0.334], [-3.145, 5.448, -0.334], [-6.291, -3.632, 0.334], [-1.573, 4.54, 0.334], [-4.718, -0.908, 0.334], [-6.291, 1.816, 0.334], [-1.573, -0.908, 0.334], [-3.145, 1.816, 0.334], [-4.718, 4.54, 0.334], [-6.291, -3.632, 2.3], [-1.573, 4.54, 2.3], [-4.718, -0.908, 2.3], [-6.291, 1.816, 2.3], [-1.573, -0.908, 2.3], [-3.145, 1.816, 2.3], [-4.718, 4.54, 2.3], [-4.718, -2.724, 2.872], [-6.291, 0.0, 2.872], [-3.145, 0.0, 2.872], [-4.718, 2.724, 2.872], [0.0, 0.0, 2.872], [-1.573, 2.724, 2.872], [-3.145, 5.448, 2.872], [-4.702, -2.701, 4.771], [-6.263, -0.012, 4.782], [-3.178, 0.007, 4.792], [-4.708, 2.728, 4.763], [-0.013, -0.03, 4.764], [-1.581, 2.738, 4.761], [-3.143, 5.44, 4.751], [-6.284, -3.633, 5.334], [-1.566, 4.566, 5.433], [-4.719, -0.915, 5.53], [-6.269, 1.808, 5.399], [-1.624, -0.936, 5.414], [-3.14, 1.828, 5.447], [-4.707, 4.542, 5.432], [-1.672, 8.101, 7.708], [-1.435, 2.763, 7.885], [-6.286, -3.685, 7.258], [-3.159, 5.385, 8.124], [-4.71, 4.522, 7.366], [-1.673, -0.966, 7.378], [-1.544, 4.586, 7.382], [-3.11, 1.869, 7.441], [-6.275, 1.825, 7.363], [-4.729, 2.751, 7.977], [-4.74, -2.91, 7.99], [-4.721, -0.949, 7.635], [-3.097, 0.082, 8.108], [-6.341, 0.066, 8.103], [-4.942, -3.28, 9.857], [-4.846, 2.861, 9.87], [-2.802, 2.746, 10.295], [-6.952, 2.698, 10.203], [-3.18, 0.392, 9.992], [-6.291, 0.29, 9.968], [-4.649, -1.203, 10.273], [-4.833, 1.247, 11.234], [-6.635, -3.103, 11.096], [-5.239, 4.214, 11.719], [-7.214, -0.388, 11.769], [-2.116, 0.26, 11.876], [-7.428, 2.225, 12.869], [-2.793, 3.049, 12.881], [-4.436, -1.328, 12.897], [-3.342, 5.814, 13.76], [-4.884, 1.331, 13.791], [-6.42, -3.21, 13.723], [-7.003, -0.515, 14.661], [-2.228, 0.377, 14.678], [-5.378, 4.065, 14.666], [-4.344, -1.411, 15.572], [-7.497, 2.223, 15.564], [-2.755, 3.112, 15.586], [-3.292, 5.842, 16.452], [-4.856, 1.313, 16.489], [-6.44, -3.229, 16.467], [-6.957, -0.507, 17.376], [-2.234, 0.383, 17.416], [-5.387, 4.036, 17.387], [-4.313, -1.416, 18.264], [-7.482, 2.208, 18.259], [-2.742, 3.11, 18.307], [-3.27, 5.802, 19.239], [-4.899, 1.337, 19.201], [-6.426, -3.224, 19.219]]}}, {"contact_face": "(110)", "contact_strains_percent": [5.5, -5.4], "area_angstrom2": 60.0, "formula": "Al28Ga34N63Ru21Zr24", "electron_barrier_eV": 1.63, "hole_barrier_eV": 2.55, "interface_energy_J_per_m2": 1.66, "rough_electron_barrier_at_the_opposite_face_eV": 1.22, "k_mesh": [6, 2, 1], "largest_force_eV_per_angstrom": 0.141, "relaxation_settled": true, "thickest_mixed_layer_angstrom": 1.1, "contact_atoms": 45, "contact_atoms_over_3.6_angstrom_from_the_semiconductors": 28, "structure_from_the_learned_potential": {"lattice_angstrom": [[0.0, 5.448, 0.0], [-11.009, -2.724, 0.0], [-0.642, -1.757, 37.089]], "species": ["Ru", "Zr", "Zr", "Ru", "Zr", "Ru", "Zr", "Ru", "N", "Ru", "Zr", "Zr", "Zr", "Zr", "N", "N", "N", "N", "N", "N", "N", "Ga", "Ga", "Ga", "Ga", "Ga", "Ga", "Ga", "N", "N", "N", "N", "N", "N", "N", "Al", "Al", "Al", "Al", "Al", "Al", "Al", "N", "N", "N", "N", "N", "N", "N", "Ga", "Ga", "Ga", "Ga", "Ga", "Ga", "Ga", "N", "N", "N", "N", "N", "N", "N", "Al", "Al", "Al", "Al", "Al", "Al", "Al", "N", "N", "N", "N", "N", "N", "N", "Ga", "Ga", "Ga", "Ga", "Ga", "Ga", "Ga", "N", "N", "N", "N", "N", "N", "N", "Al", "Al", "Al", "Al", "Al", "Al", "Al", "N", "N", "N", "N", "N", "N", "N", "Ga", "Ga", "Ga", "Ga", "Ga", "Ga", "Ga", "Al", "Al", "Al", "N", "N", "N", "N", "N", "N", "N", "Al", "Al", "Al", "Al", "N", "Ga", "N", "N", "N", "Ga", "Ga", "Ga", "Ga", "N", "Ga", "N", "Zr", "Ru", "Zr", "Zr", "Zr", "Ru", "Ru", "Ru", "Zr", "Zr", "Ru", "Ru", "Zr", "Ru", "Zr", "Ru", "Zr", "Zr", "Zr", "Zr", "Ru", "Ru", "Ru", "Ru", "Zr", "Zr", "Zr", "Zr", "Ru", "Ru", "Ru", "Ru"], "cartesian_positions_angstrom": [[-8.013, -1.25, -14.959], [-7.862, 1.455, -14.825], [-2.394, -0.097, -14.772], [-10.644, 1.986, -14.773], [-10.714, -0.764, -14.712], [-2.413, 2.66, -14.641], [-5.19, 3.307, -14.634], [-5.047, 0.617, -14.626], [-7.06, 3.158, -13.377], [-9.309, 0.243, -12.652], [-6.682, -0.339, -12.593], [-8.994, 2.955, -12.378], [-0.799, 3.916, -12.355], [-3.602, 1.507, -12.291], [-0.006, 5.356, -10.674], [-4.639, 2.677, -10.65], [-1.615, 2.779, -10.6], [-3.121, 0.123, -10.59], [-6.284, -0.022, -10.522], [-9.458, -0.055, -10.529], [-7.932, 2.716, -10.488], [-0.043, 1.755, -9.971], [-4.667, -0.922, -9.958], [-6.285, 1.839, -9.945], [-7.884, -0.919, -9.801], [-1.621, 4.613, -9.788], [-9.479, 1.733, -9.788], [-3.1, 1.891, -9.682], [-4.698, -0.912, -7.97], [-0.014, 1.799, -7.966], [-6.279, 1.825, -7.962], [-1.58, 4.548, -7.884], [-7.865, -0.909, -7.886], [-9.454, 1.802, -7.874], [-3.136, 1.828, -7.816], [-6.277, 0.009, -7.352], [-7.854, 2.712, -7.324], [-9.451, -0.02, -7.308], [-4.742, 2.743, -7.308], [0.0, 0.012, -7.299], [-1.542, 2.724, -7.284], [-3.163, -0.011, -7.283], [-9.442, -0.007, -5.434], [-6.285, 0.003, -5.461], [-7.862, 2.718, -5.444], [-3.152, -0.002, -5.42], [-4.726, 2.731, -5.435], [-0.003, 0.005, -5.43], [-1.564, 2.728, -5.421], [-11.006, -0.909, -4.739], [-7.858, -0.91, -4.764], [-9.435, 1.814, -4.756], [-4.728, -0.905, -4.747], [-6.294, 1.812, -4.755], [-1.572, 4.545, -4.743], [-3.149, 1.823, -4.753], [-11.009, -0.908, -2.798], [-7.864, -0.908, -2.798], [-9.436, 1.816, -2.798], [-4.718, -0.908, -2.798], [-6.291, 1.816, -2.798], [-1.573, 4.54, -2.798], [-3.145, 1.816, -2.798], [-9.436, 0.0, -2.226], [-6.291, 0.0, -2.226], [-7.864, 2.724, -2.226], [-3.145, 0.0, -2.226], [-4.718, 2.724, -2.226], [0.0, 0.0, -2.226], [-1.573, 2.724, -2.226], [-9.436, 0.0, -0.334], [-6.291, 0.0, -0.334], [-7.864, 2.724, -0.334], [-3.145, 0.0, -0.334], [-4.718, 2.724, -0.334], [0.0, 0.0, -0.334], [-1.573, 2.724, -0.334], [-11.009, -0.908, 0.334], [-7.864, -0.908, 0.334], [-9.436, 1.816, 0.334], [-4.718, -0.908, 0.334], [-6.291, 1.816, 0.334], [-1.573, 4.54, 0.334], [-3.145, 1.816, 0.334], [-11.009, -0.908, 2.3], [-7.864, -0.908, 2.3], [-9.436, 1.816, 2.3], [-4.718, -0.908, 2.3], [-6.291, 1.816, 2.3], [-1.573, 4.54, 2.3], [-3.145, 1.816, 2.3], [-9.436, 0.0, 2.872], [-6.291, 0.0, 2.872], [-7.864, 2.724, 2.872], [-3.145, 0.0, 2.872], [-4.718, 2.724, 2.872], [0.0, 0.0, 2.872], [-1.573, 2.724, 2.872], [-9.462, 0.01, 4.779], [-6.292, -0.006, 4.877], [-7.886, 2.717, 4.77], [-3.12, 0.009, 4.768], [-4.697, 2.716, 4.75], [-0.004, 0.005, 4.778], [-1.579, 2.735, 4.793], [-11.029, -0.915, 5.447], [-7.934, -0.93, 5.376], [-9.466, 1.818, 5.447], [-4.643, -0.938, 5.363], [-6.283, 1.884, 5.364], [-1.559, 4.548, 5.455], [-3.136, 1.811, 5.438], [-6.27, 0.001, 7.362], [-3.175, 0.008, 7.975], [-7.839, 2.663, 7.957], [-1.588, 4.562, 7.455], [-6.268, 1.828, 7.343], [-4.699, -0.934, 7.365], [-0.0, 1.812, 7.418], [-9.444, 1.828, 7.417], [-7.862, -0.921, 7.438], [-3.172, 1.809, 7.411], [-1.587, 2.724, 7.962], [-9.466, 0.023, 7.968], [-0.008, 0.013, 8.07], [-4.728, 2.72, 8.033], [-1.59, 2.666, 9.804], [-7.757, -0.917, 10.134], [-9.355, 0.042, 9.854], [-4.729, 2.806, 9.893], [0.044, 0.0, 9.99], [-3.159, 1.755, 10.578], [-9.287, 1.862, 10.711], [0.042, 1.901, 10.654], [-1.354, 4.307, 10.807], [-7.686, 2.688, 9.812], [-4.454, -0.732, 10.595], [-6.34, -0.027, 10.988], [-6.188, 2.076, 11.334], [-2.98, 0.889, 12.927], [-8.546, -0.349, 12.923], [-3.136, 3.598, 13.004], [-0.259, 0.256, 12.962], [-8.64, 2.314, 13.093], [-0.293, 2.975, 13.052], [-5.711, -1.02, 12.923], [-4.558, 0.12, 15.072], [-7.013, 3.189, 15.094], [-1.68, 4.728, 15.277], [-7.302, 0.47, 15.286], [-9.918, 1.281, 15.303], [-9.911, -1.444, 15.302], [-1.664, 1.978, 15.271], [-4.311, 2.787, 15.299], [-8.504, -0.469, 17.575], [-5.779, 1.634, 17.607], [-0.287, 0.292, 17.602], [-3.074, 3.756, 17.574], [-8.515, 2.279, 17.62], [-5.786, -1.089, 17.61], [-0.307, 3.014, 17.616], [-3.054, 1.002, 17.623], [-7.147, 3.338, 19.986], [-4.396, -0.045, 20.003], [-9.936, 1.309, 19.927], [-1.649, 1.967, 19.95], [-7.116, 0.63, 20.005], [-4.411, 2.657, 20.015], [-9.944, -1.411, 19.911], [-1.696, 4.689, 19.985]]}, "structure_relaxed_in_r2scan": {"lattice_angstrom": [[0.0, 5.448, 0.0], [-11.009, -2.724, 0.0], [-0.98, -1.712, 36.982]], "species": ["Ru", "Zr", "Zr", "Ru", "Zr", "Ru", "Zr", "Ru", "N", "Ru", "Zr", "Zr", "Zr", "Zr", "N", "N", "N", "N", "N", "N", "N", "Ga", "Ga", "Ga", "Ga", "Ga", "Ga", "Ga", "N", "N", "N", "N", "N", "N", "N", "Al", "Al", "Al", "Al", "Al", "Al", "Al", "N", "N", "N", "N", "N", "N", "N", "Ga", "Ga", "Ga", "Ga", "Ga", "Ga", "Ga", "N", "N", "N", "N", "N", "N", "N", "Al", "Al", "Al", "Al", "Al", "Al", "Al", "N", "N", "N", "N", "N", "N", "N", "Ga", "Ga", "Ga", "Ga", "Ga", "Ga", "Ga", "N", "N", "N", "N", "N", "N", "N", "Al", "Al", "Al", "Al", "Al", "Al", "Al", "N", "N", "N", "N", "N", "N", "N", "Ga", "Ga", "Ga", "Ga", "Ga", "Ga", "Ga", "Al", "Al", "Al", "N", "N", "N", "N", "N", "N", "N", "Al", "Al", "Al", "Al", "N", "Ga", "N", "N", "N", "Ga", "Ga", "Ga", "Ga", "N", "Ga", "N", "Zr", "Ru", "Zr", "Zr", "Zr", "Ru", "Ru", "Ru", "Zr", "Zr", "Ru", "Ru", "Zr", "Ru", "Zr", "Ru", "Zr", "Zr", "Zr", "Zr", "Ru", "Ru", "Ru", "Ru", "Zr", "Zr", "Zr", "Zr", "Ru", "Ru", "Ru", "Ru"], "cartesian_positions_angstrom": [[-8.102, -1.265, -14.978], [-7.919, 1.448, -14.772], [-2.464, -0.17, -14.752], [-10.72, 1.916, -14.84], [-10.802, -0.877, -14.699], [-2.485, 2.574, -14.621], [-5.258, 3.264, -14.598], [-5.115, 0.569, -14.616], [-7.14, 3.155, -13.414], [-9.398, 0.261, -12.661], [-6.71, -0.366, -12.581], [-9.043, 2.948, -12.35], [-0.825, 3.802, -12.405], [-3.698, 1.483, -12.33], [0.016, 5.36, -10.634], [-4.654, 2.676, -10.631], [-1.602, 2.787, -10.563], [-3.131, 0.122, -10.582], [-6.296, -0.026, -10.511], [-9.442, -0.045, -10.476], [-7.94, 2.716, -10.456], [-0.034, 1.759, -9.975], [-4.665, -0.924, -9.98], [-6.292, 1.839, -9.956], [-7.885, -0.922, -9.792], [-1.611, 4.62, -9.822], [-9.48, 1.733, -9.768], [-3.104, 1.884, -9.717], [-4.702, -0.912, -7.954], [-0.014, 1.8, -7.932], [-6.282, 1.824, -7.939], [-1.58, 4.552, -7.884], [-7.861, -0.91, -7.852], [-9.452, 1.802, -7.835], [-3.14, 1.828, -7.825], [-6.274, 0.008, -7.354], [-7.854, 2.71, -7.322], [-9.451, -0.023, -7.308], [-4.738, 2.741, -7.323], [-0.005, 0.012, -7.303], [-1.547, 2.729, -7.304], [-3.161, -0.009, -7.306], [-9.441, -0.009, -5.417], [-6.283, 0.003, -5.445], [-7.86, 2.717, -5.425], [-3.15, -0.001, -5.419], [-4.723, 2.73, -5.428], [-0.005, 0.002, -5.414], [-1.566, 2.728, -5.417], [-11.008, -0.909, -4.748], [-7.856, -0.911, -4.769], [-9.435, 1.812, -4.762], [-4.724, -0.906, -4.757], [-6.29, 1.812, -4.761], [-1.575, 4.543, -4.753], [-3.148, 1.821, -4.764], [-11.009, -0.908, -2.798], [-7.864, -0.908, -2.798], [-9.436, 1.816, -2.798], [-4.718, -0.908, -2.798], [-6.291, 1.816, -2.798], [-1.573, 4.54, -2.798], [-3.145, 1.816, -2.798], [-9.436, 0.0, -2.226], [-6.291, 0.0, -2.226], [-7.864, 2.724, -2.226], [-3.145, 0.0, -2.226], [-4.718, 2.724, -2.226], [0.0, 0.0, -2.226], [-1.573, 2.724, -2.226], [-9.436, 0.0, -0.334], [-6.291, 0.0, -0.334], [-7.864, 2.724, -0.334], [-3.145, 0.0, -0.334], [-4.718, 2.724, -0.334], [0.0, 0.0, -0.334], [-1.573, 2.724, -0.334], [-11.009, -0.908, 0.334], [-7.864, -0.908, 0.334], [-9.436, 1.816, 0.334], [-4.718, -0.908, 0.334], [-6.291, 1.816, 0.334], [-1.573, 4.54, 0.334], [-3.145, 1.816, 0.334], [-11.009, -0.908, 2.3], [-7.864, -0.908, 2.3], [-9.436, 1.816, 2.3], [-4.718, -0.908, 2.3], [-6.291, 1.816, 2.3], [-1.573, 4.54, 2.3], [-3.145, 1.816, 2.3], [-9.436, 0.0, 2.872], [-6.291, 0.0, 2.872], [-7.864, 2.724, 2.872], [-3.145, 0.0, 2.872], [-4.718, 2.724, 2.872], [0.0, 0.0, 2.872], [-1.573, 2.724, 2.872], [-9.44, 0.006, 4.769], [-6.298, -0.001, 4.757], [-7.886, 2.73, 4.764], [-3.145, -0.005, 4.763], [-4.724, 2.724, 4.748], [0.002, 0.002, 4.768], [-1.565, 2.72, 4.774], [-10.993, -0.915, 5.458], [-7.874, -0.904, 5.449], [-9.447, 1.813, 5.47], [-4.73, -0.912, 5.406], [-6.306, 1.824, 5.408], [-1.562, 4.543, 5.423], [-3.156, 1.819, 5.4], [-6.279, 0.044, 7.942], [-3.162, -0.002, 7.853], [-7.856, 2.723, 7.97], [-1.582, 4.541, 7.401], [-6.295, 1.838, 7.335], [-4.719, -0.912, 7.366], [0.008, 1.804, 7.423], [-9.459, 1.813, 7.444], [-7.857, -0.894, 7.409], [-3.174, 1.809, 7.357], [-1.59, 2.703, 7.926], [-9.426, -0.007, 8.049], [-0.021, -0.002, 8.067], [-4.746, 2.724, 7.979], [-1.65, 2.635, 9.757], [-7.675, -0.904, 10.562], [-9.39, -0.024, 9.957], [-4.745, 2.733, 9.841], [-0.096, -0.025, 9.986], [-3.194, 1.753, 10.596], [-9.425, 1.852, 10.709], [-0.047, 1.889, 10.644], [-1.617, 4.315, 10.703], [-7.816, 2.711, 9.828], [-4.842, -0.886, 10.701], [-6.206, 0.14, 9.781], [-6.349, 1.902, 11.061], [-3.326, 0.928, 12.944], [-9.009, -0.409, 12.928], [-3.532, 3.632, 13.008], [-0.629, 0.239, 12.93], [-9.074, 2.267, 13.158], [-0.751, 2.948, 13.032], [-6.316, -1.121, 12.891], [-4.979, 0.074, 15.057], [-7.463, 3.178, 15.086], [-2.11, 4.687, 15.258], [-7.7, 0.452, 15.302], [-10.367, 1.241, 15.284], [-10.358, -1.472, 15.294], [-2.09, 1.942, 15.251], [-4.743, 2.754, 15.281], [-8.932, -0.503, 17.527], [-6.206, 1.616, 17.572], [-0.712, 0.249, 17.575], [-3.49, 3.716, 17.529], [-8.952, 2.254, 17.577], [-6.186, -1.101, 17.575], [-0.742, 2.972, 17.579], [-3.47, 0.96, 17.574], [-7.558, 3.331, 19.927], [-4.827, -0.074, 19.937], [-10.344, 1.259, 19.853], [-2.081, 1.927, 19.882], [-7.545, 0.611, 19.888], [-4.818, 2.638, 19.922], [-10.37, -1.45, 19.832], [-2.113, 4.655, 19.899]]}}, {"contact_face": "(111)", "contact_strains_percent": [4.2, 4.2], "area_angstrom2": 60.0, "formula": "Al28Ga28N60Ru21Zr25", "electron_barrier_eV": 0.79, "hole_barrier_eV": 3.4, "interface_energy_J_per_m2": 1.85, "rough_electron_barrier_at_the_opposite_face_eV": 1.98, "k_mesh": [4, 4, 1], "largest_force_eV_per_angstrom": 0.082, "relaxation_settled": true, "thickest_mixed_layer_angstrom": 0.0, "contact_atoms": 46, "contact_atoms_over_3.6_angstrom_from_the_semiconductors": 31, "structure_from_the_learned_potential": {"lattice_angstrom": [[-1.573, 8.172, 0.0], [-6.291, -5.448, 0.0], [2.572, -0.077, 35.689]], "species": ["Ru", "Ru", "Ru", "Zr", "Zr", "Zr", "Ru", "Ru", "Ru", "Zr", "Zr", "Zr", "Zr", "Ga", "N", "N", "N", "N", "N", "N", "N", "Ga", "Ga", "Ga", "Ga", "Ga", "Ga", "N", "N", "N", "N", "N", "N", "N", "Al", "Al", "Al", "Al", "Al", "Al", "Al", "N", "N", "N", "N", "N", "N", "N", "Ga", "Ga", "Ga", "Ga", "Ga", "Ga", "Ga", "N", "N", "N", "N", "N", "N", "N", "Al", "Al", "Al", "Al", "Al", "Al", "Al", "N", "N", "N", "N", "N", "N", "N", "Ga", "Ga", "Ga", "Ga", "Ga", "Ga", "Ga", "N", "N", "N", "N", "N", "N", "N", "Al", "Al", "Al", "Al", "Al", "Al", "Al", "N", "N", "N", "N", "N", "N", "N", "Ga", "Ga", "Ga", "Ga", "Ga", "Ga", "Ga", "Al", "Al", "N", "N", "N", "N", "N", "N", "Al", "Al", "Al", "Al", "N", "Al", "N", "Zr", "N", "N", "N", "Zr", "Zr", "Ru", "Ru", "Ru", "Zr", "Zr", "Zr", "Ru", "Ru", "Ru", "Zr", "Zr", "Zr", "Ru", "Ru", "Ru", "Zr", "Zr", "Zr", "Ru", "Ru", "Ru", "Zr", "Zr", "Zr", "Ru", "Ru", "Ru", "Zr", "Zr", "Zr"], "cartesian_positions_angstrom": [[-4.568, 3.488, -15.7], [-6.163, -1.042, -15.679], [-1.413, -0.145, -15.637], [-3.992, 0.7, -14.73], [-5.663, -3.846, -14.721], [-2.496, 5.449, -14.672], [-3.654, -2.09, -14.062], [-1.967, 2.705, -14.02], [-6.488, 1.604, -13.942], [-6.291, -0.952, -12.903], [-4.484, 3.257, -12.961], [-1.493, 1.126, -12.08], [-3.165, -1.846, -11.723], [-6.407, 1.774, -11.321], [-6.339, -0.14, -10.789], [-4.688, 2.748, -10.785], [-0.073, 0.087, -10.697], [-1.549, 2.605, -10.572], [-3.063, -0.007, -10.657], [-3.216, 5.447, -10.539], [-4.639, -2.636, -10.471], [-1.608, 4.499, -9.972], [-3.26, 1.824, -9.87], [-6.176, -3.636, -9.805], [-4.849, -0.774, -9.78], [-4.749, 4.382, -9.754], [-1.391, -0.917, -9.738], [-1.575, 4.529, -7.994], [-3.163, 1.815, -7.948], [-6.272, -3.626, -7.898], [-4.726, -0.878, -7.896], [-4.718, 4.511, -7.866], [-1.558, -0.903, -7.865], [-6.298, 1.816, -7.814], [-1.576, 2.73, -7.351], [-6.324, 0.06, -7.325], [-3.128, 5.425, -7.316], [-4.776, 2.673, -7.289], [-7.797, 2.709, -7.288], [-3.142, 0.014, -7.305], [-4.713, -2.713, -7.299], [-4.714, -2.718, -5.431], [-6.302, -0.02, -5.428], [-3.148, 0.003, -5.436], [-4.704, 2.724, -5.407], [-0.012, 0.014, -5.405], [-1.577, 2.725, -5.464], [-3.141, 5.447, -5.441], [-6.296, -3.625, -4.757], [-1.573, 4.533, -4.756], [-4.726, -0.902, -4.755], [-6.294, 1.811, -4.773], [-1.572, -0.906, -4.756], [-3.14, 1.82, -4.753], [-4.714, 4.537, -4.755], [-6.291, -3.632, -2.798], [-1.573, 4.54, -2.798], [-4.718, -0.908, -2.798], [-6.291, 1.816, -2.798], [-1.573, -0.908, -2.798], [-3.145, 1.816, -2.798], [-4.718, 4.54, -2.798], [-4.718, -2.724, -2.226], [-6.291, 0.0, -2.226], [-3.145, 0.0, -2.226], [-4.718, 2.724, -2.226], [0.0, 0.0, -2.226], [-1.573, 2.724, -2.226], [-3.145, 5.448, -2.226], [-4.718, -2.724, -0.334], [-6.291, 0.0, -0.334], [-3.145, 0.0, -0.334], [-4.718, 2.724, -0.334], [0.0, 0.0, -0.334], [-1.573, 2.724, -0.334], [-3.145, 5.448, -0.334], [-6.291, -3.632, 0.334], [-1.573, 4.54, 0.334], [-4.718, -0.908, 0.334], [-6.291, 1.816, 0.334], [-1.573, -0.908, 0.334], [-3.145, 1.816, 0.334], [-4.718, 4.54, 0.334], [-6.291, -3.632, 2.3], [-1.573, 4.54, 2.3], [-4.718, -0.908, 2.3], [-6.291, 1.816, 2.3], [-1.573, -0.908, 2.3], [-3.145, 1.816, 2.3], [-4.718, 4.54, 2.3], [-4.718, -2.724, 2.872], [-6.291, 0.0, 2.872], [-3.145, 0.0, 2.872], [-4.718, 2.724, 2.872], [0.0, 0.0, 2.872], [-1.573, 2.724, 2.872], [-3.145, 5.448, 2.872], [-4.699, -2.785, 4.797], [-6.305, -0.01, 4.905], [-3.118, 0.016, 4.772], [-4.666, 2.757, 4.788], [-0.044, 0.025, 4.752], [-1.575, 2.693, 4.775], [-3.199, 5.473, 4.788], [-6.3, -3.634, 5.461], [-1.707, 4.48, 5.345], [-4.622, -0.974, 5.301], [-6.294, 1.947, 5.268], [-1.569, -0.9, 5.474], [-3.132, 1.805, 5.475], [-4.697, 4.537, 5.548], [-6.312, 0.015, 6.999], [0.054, -0.083, 8.003], [-6.318, 1.822, 7.222], [-4.745, -0.901, 7.301], [-6.258, -3.666, 7.44], [-3.104, 1.838, 7.471], [-1.576, 4.565, 7.352], [-1.603, -0.869, 7.456], [-1.488, 2.809, 8.029], [-3.238, 0.004, 7.996], [-4.73, -2.677, 7.986], [-4.778, 2.576, 7.99], [-4.683, 4.506, 7.627], [-2.958, 5.569, 8.262], [-5.368, 2.36, 9.771], [-5.892, -0.446, 9.973], [-3.615, 0.17, 9.846], [-4.537, -2.215, 9.804], [-1.014, 2.974, 9.861], [-1.574, 0.839, 10.277], [-4.724, 4.375, 10.19], [-2.558, 6.16, 10.893], [-3.983, 1.72, 11.168], [-5.73, -3.118, 11.166], [-3.526, -1.138, 11.67], [-6.707, 2.423, 11.554], [-2.0, 3.54, 11.715], [-6.138, -0.224, 12.631], [-1.49, 0.689, 12.806], [-4.64, 4.329, 12.801], [-4.112, 1.599, 13.709], [-2.512, 6.174, 13.632], [-5.676, -2.956, 13.717], [-1.995, 3.437, 14.583], [-6.726, 2.487, 14.569], [-3.574, -1.123, 14.58], [-6.207, -0.207, 15.487], [-4.609, 4.343, 15.473], [-1.478, 0.677, 15.496], [-4.099, 1.598, 16.425], [-2.527, 6.139, 16.388], [-5.673, -2.935, 16.421], [-2.004, 3.415, 17.309], [-6.711, 2.517, 17.326], [-3.58, -1.123, 17.313], [-6.201, -0.198, 18.239], [-4.626, 4.321, 18.238], [-1.472, 0.678, 18.233], [-4.073, 1.585, 19.127], [-2.537, 6.115, 19.107], [-5.68, -2.899, 19.129]]}, "structure_relaxed_in_r2scan": {"lattice_angstrom": [[-1.573, 8.172, 0.0], [-6.291, -5.448, 0.0], [2.622, -0.201, 35.749]], "species": ["Ru", "Ru", "Ru", "Zr", "Zr", "Zr", "Ru", "Ru", "Ru", "Zr", "Zr", "Zr", "Zr", "Ga", "N", "N", "N", "N", "N", "N", "N", "Ga", "Ga", "Ga", "Ga", "Ga", "Ga", "N", "N", "N", "N", "N", "N", "N", "Al", "Al", "Al", "Al", "Al", "Al", "Al", "N", "N", "N", "N", "N", "N", "N", "Ga", "Ga", "Ga", "Ga", "Ga", "Ga", "Ga", "N", "N", "N", "N", "N", "N", "N", "Al", "Al", "Al", "Al", "Al", "Al", "Al", "N", "N", "N", "N", "N", "N", "N", "Ga", "Ga", "Ga", "Ga", "Ga", "Ga", "Ga", "N", "N", "N", "N", "N", "N", "N", "Al", "Al", "Al", "Al", "Al", "Al", "Al", "N", "N", "N", "N", "N", "N", "N", "Ga", "Ga", "Ga", "Ga", "Ga", "Ga", "Ga", "Al", "Al", "N", "N", "N", "N", "N", "N", "Al", "Al", "Al", "Al", "N", "Al", "N", "Zr", "N", "N", "N", "Zr", "Zr", "Ru", "Ru", "Ru", "Zr", "Zr", "Zr", "Ru", "Ru", "Ru", "Zr", "Zr", "Zr", "Ru", "Ru", "Ru", "Zr", "Zr", "Zr", "Ru", "Ru", "Ru", "Zr", "Zr", "Zr", "Ru", "Ru", "Ru", "Zr", "Zr", "Zr"], "cartesian_positions_angstrom": [[-4.521, 3.571, -15.714], [-6.115, -0.933, -15.712], [-1.374, -0.053, -15.686], [-3.944, 0.772, -14.747], [-5.584, -3.761, -14.715], [-2.461, 5.554, -14.678], [-3.584, -1.989, -14.098], [-1.899, 2.796, -14.035], [-6.438, 1.717, -13.947], [-6.241, -0.855, -12.922], [-4.42, 3.3, -12.925], [-1.439, 1.126, -12.131], [-3.176, -1.84, -11.69], [-6.415, 1.804, -11.366], [-6.322, -0.128, -10.807], [-4.679, 2.77, -10.79], [-0.083, 0.087, -10.68], [-1.543, 2.599, -10.557], [-3.068, -0.018, -10.585], [-3.213, 5.452, -10.5], [-4.647, -2.649, -10.437], [-1.595, 4.498, -10.008], [-3.243, 1.827, -9.896], [-6.188, -3.64, -9.803], [-4.844, -0.762, -9.781], [-4.747, 4.384, -9.743], [-1.402, -0.908, -9.728], [-1.569, 4.53, -7.987], [-3.163, 1.818, -7.94], [-6.274, -3.63, -7.877], [-4.728, -0.879, -7.88], [-4.715, 4.513, -7.845], [-1.56, -0.901, -7.838], [-6.297, 1.816, -7.782], [-1.576, 2.731, -7.362], [-6.324, 0.054, -7.329], [-3.122, 5.426, -7.325], [-4.769, 2.674, -7.293], [-7.802, 2.711, -7.288], [-3.145, 0.018, -7.312], [-4.714, -2.714, -7.304], [-4.711, -2.718, -5.419], [-6.302, -0.021, -5.414], [-3.149, 0.004, -5.425], [-4.701, 2.723, -5.394], [-0.01, 0.015, -5.389], [-1.576, 2.725, -5.454], [-3.138, 5.446, -5.431], [-6.295, -3.622, -4.764], [-1.574, 4.531, -4.761], [-4.725, -0.903, -4.762], [-6.292, 1.81, -4.782], [-1.572, -0.907, -4.764], [-3.138, 1.819, -4.759], [-4.711, 4.537, -4.762], [-6.291, -3.632, -2.798], [-1.573, 4.54, -2.798], [-4.718, -0.908, -2.798], [-6.291, 1.816, -2.798], [-1.573, -0.908, -2.798], [-3.145, 1.816, -2.798], [-4.718, 4.54, -2.798], [-4.718, -2.724, -2.226], [-6.291, 0.0, -2.226], [-3.145, 0.0, -2.226], [-4.718, 2.724, -2.226], [0.0, 0.0, -2.226], [-1.573, 2.724, -2.226], [-3.145, 5.448, -2.226], [-4.718, -2.724, -0.334], [-6.291, 0.0, -0.334], [-3.145, 0.0, -0.334], [-4.718, 2.724, -0.334], [0.0, 0.0, -0.334], [-1.573, 2.724, -0.334], [-3.145, 5.448, -0.334], [-6.291, -3.632, 0.334], [-1.573, 4.54, 0.334], [-4.718, -0.908, 0.334], [-6.291, 1.816, 0.334], [-1.573, -0.908, 0.334], [-3.145, 1.816, 0.334], [-4.718, 4.54, 0.334], [-6.291, -3.632, 2.3], [-1.573, 4.54, 2.3], [-4.718, -0.908, 2.3], [-6.291, 1.816, 2.3], [-1.573, -0.908, 2.3], [-3.145, 1.816, 2.3], [-4.718, 4.54, 2.3], [-4.718, -2.724, 2.872], [-6.291, 0.0, 2.872], [-3.145, 0.0, 2.872], [-4.718, 2.724, 2.872], [0.0, 0.0, 2.872], [-1.573, 2.724, 2.872], [-3.145, 5.448, 2.872], [-4.694, -2.746, 4.794], [-6.303, -0.013, 4.758], [-3.148, 0.016, 4.77], [-4.686, 2.744, 4.782], [-0.026, 0.008, 4.752], [-1.564, 2.709, 4.763], [-3.178, 5.456, 4.781], [-6.284, -3.633, 5.444], [-1.615, 4.523, 5.382], [-4.709, -0.915, 5.386], [-6.292, 1.839, 5.311], [-1.59, -0.903, 5.444], [-3.122, 1.821, 5.474], [-4.701, 4.533, 5.533], [-6.382, 0.03, 7.682], [0.052, -0.049, 7.915], [-6.312, 1.821, 7.223], [-4.741, -0.892, 7.346], [-6.247, -3.647, 7.41], [-3.098, 1.83, 7.456], [-1.626, 4.527, 7.315], [-1.598, -0.88, 7.421], [-1.481, 2.791, 8.066], [-3.202, 0.009, 8.007], [-4.722, -2.675, 8.038], [-4.769, 2.551, 7.999], [-4.686, 4.492, 7.629], [-3.002, 5.533, 8.195], [-5.237, 2.277, 9.829], [-5.549, -0.42, 10.178], [-3.436, 0.147, 9.902], [-4.44, -2.282, 9.873], [-0.957, 2.827, 9.9], [-1.434, 0.719, 10.305], [-4.624, 4.32, 10.209], [-2.493, 6.067, 10.906], [-3.788, 1.747, 11.21], [-5.621, -3.27, 11.187], [-3.374, -1.226, 11.757], [-6.574, 2.359, 11.611], [-1.858, 3.51, 11.708], [-6.08, -0.242, 12.843], [-1.351, 0.635, 12.869], [-4.518, 4.274, 12.863], [-3.99, 1.552, 13.724], [-2.403, 6.122, 13.674], [-5.569, -2.993, 13.712], [-1.901, 3.382, 14.65], [-6.616, 2.471, 14.632], [-3.44, -1.178, 14.643], [-6.104, -0.243, 15.513], [-4.521, 4.292, 15.523], [-1.37, 0.648, 15.544], [-3.996, 1.564, 16.463], [-2.424, 6.113, 16.42], [-5.573, -2.978, 16.46], [-1.896, 3.379, 17.338], [-6.62, 2.482, 17.363], [-3.492, -1.157, 17.337], [-6.103, -0.229, 18.273], [-4.535, 4.283, 18.267], [-1.378, 0.655, 18.262], [-3.972, 1.551, 19.146], [-2.455, 6.08, 19.114], [-5.582, -2.927, 19.163]]}}], "notes_on_the_results": {"notes": ["in cell 1 the two interfaces together hold much more N than the semiconductor's formula gives, as the search could add and remove atoms; a real contact with less N to draw on could have another barrier", "the search could add or remove atoms at the chemical potentials given, as if from a reservoir, and the interface energy includes what that gained; had the two crystals been their only source, with pure elements left over or the alloy's proportions shifted, the same cells would give 2.40 J/m², or less if those elements reacted in turn"]}, "run_times": ["structure search with the learned potential PET-MAD, 3 runs (162 to 170 atoms): 564 to 926 s each on 16 vCPUs (AMD EPYC, Intel Xeon).", "r²SCAN relaxation in our DFT code, 3 runs (162 to 170 atoms): 333 to 1,165 s each on 16 vCPUs (AMD EPYC).", "r²SCAN single point in our DFT code (162 atoms): 520 s on 16 vCPUs (AMD EPYC).", "r²SCAN single point in our DFT code, 2 runs (162 to 170 atoms): 174 to 195 s each on 16 vCPUs (AMD EPYC)."]}